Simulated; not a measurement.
{"formula": "CaGe2O5", "space_group": "Pbam", "property": "point defect", "of": {"defect": "Al on Ge's site", "site": ["Ge", "4e", 0, 0, 0.2466]}, "method": {"name": "HSE06 supercell at one k-point, with the atoms held where r²SCAN left them after a search in PBEsol, and corrected for its size", "program": "VASP 6.6.1, with our DFT code for the band gap and the permittivities, and pydefect 0.10.1 for the correction", "known_error": "Only two deep acceptors' levels were checked, which were 0.06 and 0.13 eV deeper than measured."}, "notes": ["The remaining notes are on the crystal's structure and ground state.", "The measured crystal that matches it was made under high pressure, and may be only metastable at normal pressure.", "The gap in r²SCAN is typically 20 to 30% too narrow, by our tests."], "caution": "Some of these results are doubtful; see the notes after them.", "values": {"stable_charges": null, "transition_levels": null}, "structure": {"cell": {"a": 7.314, "b": 8.294, "c": 5.722}, "sites": [["Ca", "4g", 0.1352, 0.3337, 0], ["Ge", "4e", 0, 0, 0.2466], ["Ge", "4h", 0.1086, 0.6458, 0.5], ["O", "4f", 0, 0.5, 0.2918], ["O", "4g", 0.1573, 0.0552, 0], ["O", "4h", 0.1567, 0.0719, 0.5], ["O", "8i", 0.1057, 0.7926, 0.2602]], "relaxed_in": "r²SCAN", "starting_structure": "a measured one from the Crystallography Open Database"}, "ground_state": {"method": "r²SCAN", "program": "our DFT code", "energy_above_hull_meV_per_atom": 0, "magnetic_order": "none"}, "notes_on_the_results": {"notes": ["Charges from +1 to −1 were calculated, in a supercell of 128 atoms whose images lie 11.4 Å apart. There, at one mean-value k-point, away from Γ, VASP relaxed eight defect structures with PBEsol, and then, with r²SCAN, the best at each charge that the defect held. A relaxation stops, often at its first step in the second functional, once it is predicted to gain under 4 meV more in the first or 8 meV in the second, and that gain is counted. One that runs out of steps may have up to 50 meV left. The size correction (after Kumagai and Oba) uses a static permittivity of 9.2 to 10.8 by axis. Of two sites it is on the one that is lowest at a charge of −1, by 0.15 eV in PBEsol. Its other charges were started only there, and on another site its levels may differ.", "VASP then ran HSE06 on three of the defect's structures and on the perfect cell, with the atoms held. Those are the states that were stable in r²SCAN or might become so, and the hybrid hasn't tested any other charge. The valence-band top is the perfect cell's highest level, moved by r²SCAN's step from its k-point to the true top, and the gap of 4.9 eV is HSE06's by our DFT code.", "Its levels in HSE06 aren't settled, since not every run finished soundly.", "Counting from the valence-band top, the study from r²SCAN's energies, in the same gap, has (+1/0) at 0.70 eV; (0/−1) at 1.35 eV. Not all of that study's levels are settled.", "These further numbers aren't settled. By HSE06's own states, at 0 and −1, (0/−1) lies 1.24 eV above the valence-band top."]}, "run_times": {"this_property": ["Our DFT code, r²SCAN single point (32 atoms, 24 k-points): 15 s on 4 vCPUs (AMD EPYC).", "Our DFT code, HSE06 single point with band energies (32 atoms, 16 k-points, bands at 1 k-point): 75 s on 16 vCPUs (AMD EPYC).", "Our DFT code, r²SCAN single point with band energies (32 atoms, 60 k-points, bands at 4 k-points): 20 s on 4 vCPUs (AMD EPYC).", "Our DFT code, r²SCAN DFPT Γ-point phonons, permittivity and Born charges with their ground state (32 atoms, 24 k-points, further k-points of its own for the field's response): 90 s on 16 vCPUs (AMD EPYC).", "pydefect, finite-size charge corrections, 9 runs: 2 to 4 s each on 4 vCPUs, summing to 25 s.", "Its runs, timed or not, include those on the perfect crystal, and the semilocal search for the defect's structures."]}}